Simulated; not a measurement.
{"formula": "NiFe5O8", "space_group": "C2/m", "property": "relaxed structure and formation energy", "method": {"name": "r²SCAN+U (U = 2.4 eV on Ni and 2.5 eV on Fe)", "program": "dft", "known_error": "On oxides and halides with a U in our tests, it missed measured formation enthalpies by 0.03 eV per atom and volumes by 1% on average. Its competing phases and elements may have used one too. Put on one zero, their energies agreed within 0.13 meV per atom in nine of ten, but about one magnetic run in fifty ended in another state."}, "notes": ["A learned potential took the relaxation's first steps, and DFT finished it. No distortion of lower symmetry was looked for, except any that an order of spins or orbitals brings, so the crystal may be unstable against one.", "The hull is built from a list of measured and predicted phases of these elements, in the same method. Most of those were relaxed by a learned potential and then loosely by DFT, which in a few left the potential's cell as it was.", "The energies of the metals with a U, and of O₂, F₂ and Cl₂, each have a shift that is fitted to measured formation enthalpies.", "A label such as Fe1 counts that element's sites, in the structure's order.", "The formation energy is relative to Ni's fitted energy, Fe's fitted energy and O₂'s fitted energy.", "In our tests on oxides, the gap in r²SCAN with a U missed measured ones by 0.5 eV on average, and was about as often too wide as too narrow.", "r²SCAN+U can choose the wrong magnetic order, or give one to a crystal that really has none.", "With a U, an order of the d orbitals can distort a crystal far more than it really does."], "caution": "Some of these results are doubtful; see the notes after them.", "structure": {"cell": {"a": 10.283, "b": 5.962, "c": 5.895, "beta": 124.98}, "sites": [["Ni", "2a", 0, 0, 0], ["Fe", "2c", 0, 0, 0.5], ["Fe", "4f", 0.25, 0.25, 0.5], ["Fe", "4i", 0.38, 0, 0.1292], ["O", "4i", 0.2468, 0, 0.2603], ["O", "4i", 0.2522, 0, 0.7374], ["O", "8j", 0.0107, 0.244, 0.2602]], "relaxed_in": "r²SCAN+U (U = 2.4 eV on Ni and 2.5 eV on Fe)", "before_relaxation": {"source": "a calculated one from the Materials Project", "space_group": "R-3m", "cell": {"a": 6.031, "c": 14.785}, "sites": [["Ni", "3a", 0, 0, 0], ["Fe", "6c", 0, 0, 0.3758], ["Fe", "9d", 0.5, 0, 0.5], ["O", "6c", 0, 0, 0.244], ["O", "18h", 0.1585, 0.8415, 0.0864]]}}, "values": {"formation_energy_eV_per_atom": -1.624, "energy_above_hull_meV_per_atom": 0, "band_gap_eV": 0.44, "gap_is_direct": false, "least_direct_gap_eV": 0.5, "density_g_per_cm3": 5.23, "volume_Å3_per_atom": 10.58, "magnetic_order": "ferrimagnetic", "kind_of_order_is_decided_in_this_method": true, "net_moment_μB_per_formula_unit": 6.0, "dimensions_of_bonding": 3, "is_polar": false, "nearest_neighbours_Å": {"Fe–O": 1.88, "Ni–O": 2.07}, "neighbours": {"Ni": "6 O (4 at 2.07 and 2 at 2.08 Å) [NiO₆ octahedron, angles 86 to 94°]", "Fe1": "6 O (4 at 2.07 and 2 at 2.13 Å) [FeO₆ octahedron, angles 86 to 94°]", "Fe2": "6 O (2 at 2.02 and 4 at 2.04 Å) [FeO₆ octahedron, angles 86 to 94°]", "Fe3": "4 O (2 at 1.88, 1 at 1.89 and 1 at 1.92 Å) [FeO₄ tetrahedron]", "O1 and O3": "3 Fe at 1.88 to 2.07 Å and 1 Ni at 2.07 to 2.08 Å", "O2": "4 Fe (1 at 1.89, 2 at 2.04 and 1 at 2.13 Å)"}, "shortest_distances_of_other_pairs_Å": {"Ni–Fe": 2.95, "Fe–Fe": 2.97}, "lowest_mixture_of_other_formulas": [{"formula": "Fe3O4", "space_group": "Imma", "share_of_atoms": 0.5, "formation_energy_eV_per_atom": -1.65, "structure_is_from": "the Materials Project"}, {"formula": "NiFe2O4", "space_group": "Imma", "share_of_atoms": 0.5, "formation_energy_eV_per_atom": -1.598, "structure_is_from": "the Materials Project"}], "energy_above_that_mixture_meV_per_atom": 0}, "notes_on_the_results": {"notes": ["The crystal's relaxation began in space group R-3m with 14 atoms in the primitive cell, and didn't keep that symmetry.", "Through its 6 O, Ni shares edges with 6 Fe, and corners with 6 Fe. Through their 6 O, Fe1 and Fe2 each share edges with 2 Ni and 4 Fe, and corners with 6 Fe (Fe–O–Fe 122 to 125°). Through its 4 O, Fe3 shares corners with 3 Ni and 9 Fe (Fe–O–Fe 122 to 125°).", "No other structure of this formula was found to lie lower.", "Occupations of the d shells' natural orbitals, out of 1 for each spin, with U = 2.5 eV on Fe and 2.4 eV on Ni: Ni, majority 1.00 × 3, 0.99 × 2 and minority 0.99 × 3, 0.16 × 2; Fe3, majority 0.99 × 5 and minority 0.22, 0.21, 0.20, 0.14, 0.13; Fe2, majority 1.00 × 3, 0.99 × 2 and minority 0.28, 0.27, 0.11, 0.08 × 2; Fe1, majority 1.00 × 2, 0.99, 0.98 × 2 and minority 0.93, 0.15, 0.12, 0.04 × 2.", "The electrons with a U may settle in several states, and this is the lowest that a search found in this cell. The orbitals with a U have less symmetry than the starting structure, and the atoms were free to follow.", "The band gap is indirect, from the zone-boundary point k = (1, 0, 0) to Γ. Both edges of the gap belong to the minority spin. The least direct gap within one spin lies at the zone-boundary point k = (1, 0, 0). Here k is in the reciprocal axes of the conventional cell."]}, "run_times": {"relaxation_and_ground_state": ["The learned potential PET-OMat, first guess at the structure, which DFT may not use (14 atoms): 9 s on 4 vCPUs (AMD EPYC).", "r²SCAN+U single point, 3 runs (14 atoms, spin-polarised): from 22 s (4×4×4 k-mesh) to 46 s (5×5×5 k-mesh, light settings) on 4 vCPUs (AMD EPYC), summing to 1.8 min.", "r²SCAN+U search for the lowest filling of the orbitals, 3 runs (14 atoms, 16 k-points, spin-polarised, light settings): 13 s to 5.0 min each on 4 vCPUs (AMD EPYC), summing to 9.6 min.", "r²SCAN+U single point, 18 runs (14 atoms): from 12 s (5×5×5 k-mesh, light settings) to 53 s (5×5×5 k-mesh, spin-polarised, light settings) on 4 vCPUs (AMD EPYC), summing to 9.1 min.", "r²SCAN+U single point, 14 runs (spin-polarised): from 13 s (14 atoms, 5×5×5 k-mesh, light settings) to 45 s (28 atoms, 64 k-points, light settings) on 16 vCPUs (AMD EPYC), summing to 5.7 min.", "r²SCAN+U relaxation, 8 runs (spin-polarised): from 22 s (14 atoms, 294 k-points, 2 steps) to 1.8 min (14 atoms, 294 k-points, 10 steps) on 16 vCPUs (AMD EPYC), summing to 6.3 min.", "r²SCAN+U single point with band energies, 3 runs (14 atoms, 294 k-points, spin-polarised): from 15 s (bands at 26 k-points) to 35 s (bands at 241 k-points) on 16 vCPUs (AMD EPYC), summing to 71 s.", "Together these used 4.9 vCPU-hours."]}}